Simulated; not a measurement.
{"material": "amorphous SiO₂/largely crystalline HfO₂ with an oxide layer of 75% Ge and 25% Gd", "family": "dipole layers between amorphous silica and largely crystalline hafnia", "design": {"dopant": "Gd", "codopant": "Ge", "share": 75}, "added_cations_1e14_per_cm2": {"Gd": 1.81, "Ge": 5.44}, "method": "Learned potentials made this structure. NEP89 quenched the two films, and PET-MAD relaxed them, and then, with every mass set to 25 u, melted the middle of the stack at 5000 K, held it at 3200 K for 4.5 ps, cooled it to 1400 K in 9 ps and then to 100 K, and relaxed it. r²SCAN in VASP at 420 eV (PAW, Γ point, dipole correction) then relaxed it for up to 12 steps, towards 0.12 eV/Å. Atoms tagged 0 stayed where the potentials put them, and those tagged 2 moved as one body. A threshold shift is the vacuum step of a blank, which is the same stack with a layer of HfO₂, less this stack's. The learned potential is poor for open 4f shells, so it melted Y in place of Gd, and only the DFT relaxation tells the two apart. There Gd is trivalent, with its 4f electrons held in the core, so their levels are left out of the gap. Our DFT code has no PAW file of Eu, Gd or Yb with 4f in the core, so VASP calculated these cells. The undoped ones are our DFT code's.", "check_against_measurements": "This method missed its check: for six elements, differences between mean shifts were 0.32 V off, where 0.25 was allowed and predicting no change gives 0.44. That supports a large change's direction, and not its size. The other quantities are unchecked. Measured with Gd alone, in other stacks: about −0.35 V from a cap of unknown dose, though +0.11 V without the gate's silicon overlayer (Caraveo-Frescas et al., Applied Physics Letters, 2012). No measured shift was compared for Ge.", "limits": "There is no silicon channel, gate metal or fixed charge, and the layer was put at the interface by hand. The potentials have no explicit long-range electrostatics. PET-MAD's energies favour large dipoles more than r²SCAN's do, so it probably exaggerates differences between layers. The slab's free faces can set its gap. The melt's height is fixed by an assumed volume for each oxide, which the added thickness mostly repeats.", "note": "This is one small glass. Its step scatters from glass to glass by 0.6 to 1.2 V, depending on the layer, so only the mean of many is a prediction. A state's shares are of its weight inside VASP's PAW spheres, and another division would give other shares.", "zero_of_the_shifts": "The blank only adds HfO₂ to HfO₂, which should shift nothing, yet its vacuum step lies 0.26 ± 0.05 V from that of the stack with no layer, for an unknown cause. So the zero of these shifts is unsure by about that much, and those from the blank were mostly more negative than the measured ones. This layer's mean shift is negative from the blank and positive from the stack with no layer, so the calculation doesn't show which way it moves a threshold.", "threshold_shift_of_all_cells_V": {"mean": -0.176, "standard_error": 0.08, "cells": 125, "mean_from_the_stack_with_no_layer": 0.092}, "r2SCAN": {"vacuum_step_hafnia_less_silica_eV": -2.156, "slab_gap_eV": 3.812, "highest_filled_state_shares": {"Si": 0.0, "O": 0.96, "Hf": 0.0, "Ge": 0.01, "Gd": 0.03}, "lowest_empty_state_shares": {"Si": 0.0, "O": 0.15, "Hf": 0.84, "Ge": 0.01, "Gd": 0.0}, "threshold_shift_V": 0.647, "largest_force_left_eV_per_angstrom": 0.278, "dopants": {"Gd": {"effective_coordination_number": 4.38, "oxygen_bond_angstrom": 2.264, "share_of_its_oxygens_on_Si": 0.44, "share_of_its_oxygens_on_Hf": 0.11}, "Ge": {"effective_coordination_number": 4.25, "oxygen_bond_angstrom": 1.786, "share_of_its_oxygens_on_Si": 0.3, "share_of_its_oxygens_on_Hf": 0.48}}, "Si_O_Si_bridges": 42, "oxygens_on_one_Si": 12, "O_O_bonds": 0}, "structure_from_the_learned_potentials": {"cell_angstrom": [10.5, 10.5, 29.0], "elements": "Si O O O O O O Si O Si O O Si O Si Si O O O O O O O Si O Si Si Si O Si O O Si O Si O O O Si Si O O O O O O Si Si O O O O O O Si Si O O O O O Si Si O O O O Si O Si O Si O Hf Hf O Hf Hf Hf O O Hf Hf O O Hf Hf O Hf O O O O O O O Hf O Hf Hf O O O Hf O O O O O O Hf O O Hf O O O Hf O O O Hf O O O Hf O Hf O O O O O O O Hf Hf O Hf Hf O O O O Ge O O O O Ge O Gd Gd O O O Ge O O Ge O O O O O Ge Ge", "tags": "00010101010100010110011010101001110000010110100111100011001011001011111012222121222122121121212221111221221122111111122222211221112121211221211111111111111111111111111", "positions_angstrom": [[4.192, 7.309, 6.228], [10.113, 2.678, 6.904], [5.676, 0.878, 5.106], [4.346, 4.67, 12.078], [7.445, 2.252, 6.612], [3.869, 7.231, 11.855], [2.158, 2.069, 6.383], [3.992, 8.832, 11.256], [2.629, 6.923, 6.001], [10.002, 1.93, 11.544], [1.363, 6.406, 8.329], [2.272, 5.515, 10.611], [7.486, 5.762, 8.563], [6.693, 7.176, 8.45], [5.198, 10.013, 5.925], [9.123, 0.171, 9.598], [8.448, 8.192, 6.362], [7.676, 5.17, 10.049], [7.88, 5.278, 15.136], [10.499, 6.681, 5.961], [5.989, 3.708, 5.238], [3.051, 2.764, 10.893], [0.639, 7.585, 10.561], [3.377, 1.341, 7.178], [0.656, 9.479, 12.364], [1.363, 6.176, 6.701], [9.081, 0.425, 15.578], [5.959, 2.256, 5.988], [4.544, 9.731, 12.46], [1.162, 3.162, 7.064], [6.44, 9.789, 6.946], [8.566, 5.538, 12.472], [0.971, 6.187, 9.883], [0.11, 9.942, 9.663], [8.837, 1.728, 7.209], [5.156, 6.067, 5.869], [8.263, 9.516, 8.765], [6.666, 4.734, 7.608], [5.213, 7.354, 9.066], [8.904, 4.807, 11.064], [4.788, 8.552, 5.322], [4.621, 1.891, 12.75], [4.769, 5.961, 9.775], [4.737, 2.256, 7.088], [5.378, 0.425, 14.759], [1.644, 3.34, 8.62], [6.424, 5.077, 6.014], [4.289, 0.466, 13.552], [5.175, 5.118, 15.212], [0.251, 2.008, 12.986], [9.063, 3.237, 11.371], [8.926, 6.031, 7.879], [8.643, 1.626, 8.816], [3.774, 10.405, 6.594], [3.676, 3.136, 12.362], [9.026, 5.625, 14.048], [4.245, 7.67, 7.826], [7.83, 5.786, 5.514], [5.114, 8.59, 10.108], [1.404, 4.589, 6.378], [2.442, 5.332, 15.702], [0.954, 9.15, 10.845], [8.938, 6.659, 6.369], [8.978, 0.225, 6.597], [8.992, 0.688, 11.154], [2.813, 1.052, 8.676], [10.252, 5.219, 10.272], [2.095, 2.194, 9.696], [0.727, 1.822, 10.465], [3.777, 5.787, 11.028], [10.244, 4.566, 14.207], [8.029, 9.513, 7.154], [9.531, 9.631, 18.318], [9.499, 1.468, 23.467], [4.252, 9.302, 22.366], [0.753, 7.863, 23.89], [6.0, 1.466, 23.468], [0.688, 2.982, 18.594], [9.499, 6.718, 23.466], [2.348, 1.72, 18.261], [2.501, 8.185, 22.074], [7.749, 9.304, 22.369], [2.501, 6.714, 23.463], [1.213, 7.863, 16.472], [0.747, 5.422, 23.833], [0.75, 4.051, 22.364], [9.545, 5.727, 19.701], [7.745, 5.424, 23.84], [2.434, 0.334, 19.792], [3.986, 7.32, 17.189], [7.752, 2.617, 23.893], [2.811, 0.35, 14.119], [6.001, 2.937, 22.078], [9.116, 1.996, 15.091], [7.752, 7.866, 23.894], [4.25, 7.863, 23.892], [7.749, 4.054, 22.367], [5.364, 10.215, 17.938], [7.903, 8.314, 18.391], [5.919, 0.541, 19.787], [4.078, 2.851, 16.425], [2.501, 2.934, 22.072], [4.248, 2.614, 23.892], [3.949, 2.931, 18.555], [7.746, 0.175, 23.842], [9.488, 0.215, 21.882], [5.96, 7.756, 18.728], [9.549, 4.354, 18.248], [0.753, 2.613, 23.891], [2.496, 0.21, 21.881], [2.526, 5.582, 19.835], [7.635, 9.644, 20.099], [3.082, 7.798, 14.548], [7.837, 3.123, 18.499], [0.992, 6.833, 19.616], [9.529, 7.118, 18.202], [2.399, 4.303, 18.29], [0.751, 9.301, 22.365], [9.499, 8.189, 22.078], [5.996, 0.214, 21.882], [0.747, 0.172, 23.835], [4.25, 4.052, 22.365], [2.497, 5.46, 21.88], [7.71, 1.651, 19.955], [5.872, 2.183, 18.395], [6.001, 6.715, 23.466], [5.994, 5.463, 21.88], [6.03, 5.925, 19.72], [0.072, 10.453, 15.923], [7.602, 8.121, 16.45], [4.251, 0.172, 23.837], [0.719, 4.302, 20.247], [6.002, 8.188, 22.078], [4.113, 1.564, 20.082], [9.488, 5.464, 21.881], [5.976, 1.106, 16.485], [9.43, 0.503, 19.782], [9.5, 2.939, 22.078], [2.501, 1.465, 23.465], [0.641, 8.41, 18.348], [4.25, 5.421, 23.836], [7.828, 6.844, 19.962], [4.025, 6.892, 19.774], [7.702, 4.343, 20.164], [6.557, 4.646, 16.098], [7.024, 2.978, 16.39], [6.506, 4.979, 17.896], [2.779, 3.461, 13.68], [9.5, 1.899, 18.22], [4.281, 8.426, 18.645], [2.598, 9.3, 10.614], [1.262, 9.405, 14.416], [4.915, 6.77, 13.881], [4.347, 9.529, 20.213], [6.678, 7.793, 13.812], [0.697, 1.598, 20.088], [2.819, 3.642, 15.451], [0.733, 9.561, 20.214], [4.361, 4.343, 20.092], [10.499, 2.86, 14.512], [2.615, 9.245, 18.45], [8.599, 9.878, 14.39], [9.421, 7.187, 14.344], [7.797, 0.423, 16.623], [1.226, 2.872, 15.809], [2.689, 7.021, 16.069], [8.028, 8.261, 14.771]]}, "structure_after_r2SCAN": {"cell_angstrom": [10.5, 10.5, 29.0], "elements": "Si O O O O O O Si O Si O O Si O Si Si O O O O O O O Si O Si Si Si O Si O O Si O Si O O O Si Si O O O O O O Si Si O O O O O O Si Si O O O O O Si Si O O O O Si O Si O Si O Hf Hf O Hf Hf Hf O O Hf Hf O O Hf Hf O Hf O O O O O O O Hf O Hf Hf O O O Hf O O O O O O Hf O O Hf O O O Hf O O O Hf O O O Hf O Hf O O O O O O O Hf Hf O Hf Hf O O O O Ge O O O O Ge O Gd Gd O O O Ge O O Ge O O O O O Ge Ge", "tags": "00010101010100010110011010101001110000010110100111100011001011001011111012222121222122121121212221111221221122111111122222211221112121211221211111111111111111111111111", "positions_angstrom": [[4.192, 7.309, 6.228], [10.113, 2.678, 6.904], [5.676, 0.878, 5.106], [4.282, 4.672, 12.059], [7.445, 2.252, 6.612], [3.978, 7.295, 11.921], [2.158, 2.069, 6.383], [3.933, 8.811, 11.147], [2.629, 6.923, 6.001], [9.972, 1.857, 11.535], [1.363, 6.406, 8.329], [2.248, 5.706, 10.683], [7.486, 5.762, 8.563], [6.693, 7.176, 8.45], [5.198, 10.013, 5.925], [9.123, 0.171, 9.549], [8.448, 8.192, 6.362], [7.676, 5.075, 9.994], [7.259, 5.282, 14.75], [10.499, 6.681, 5.961], [5.989, 3.708, 5.238], [3.034, 2.76, 10.85], [0.387, 7.595, 10.436], [3.377, 1.341, 7.178], [0.59, 9.583, 12.134], [1.363, 6.176, 6.701], [8.921, 0.418, 15.594], [5.959, 2.256, 5.988], [4.294, 9.926, 12.214], [1.162, 3.162, 7.064], [6.44, 9.789, 6.946], [8.476, 5.534, 12.347], [0.922, 6.202, 9.873], [0.136, 10.007, 9.491], [8.837, 1.728, 7.209], [5.156, 6.067, 5.869], [8.263, 9.516, 8.765], [6.666, 4.734, 7.608], [5.213, 7.354, 9.066], [8.899, 4.741, 11.005], [4.788, 8.552, 5.322], [4.508, 2.02, 12.838], [4.751, 5.993, 9.81], [4.737, 2.256, 7.088], [5.169, 0.19, 14.539], [1.644, 3.34, 8.62], [6.424, 5.077, 6.014], [4.075, 0.527, 13.394], [4.611, 5.012, 14.994], [0.102, 1.856, 13.043], [9.063, 3.19, 11.401], [8.926, 6.031, 7.879], [8.643, 1.626, 8.816], [3.774, 10.405, 6.594], [3.553, 3.213, 12.32], [8.668, 5.554, 13.95], [4.245, 7.67, 7.826], [7.83, 5.786, 5.514], [5.115, 8.625, 10.062], [1.404, 4.589, 6.378], [1.989, 5.345, 15.64], [0.89, 9.117, 10.654], [8.938, 6.659, 6.369], [8.978, 0.225, 6.597], [8.978, 0.621, 11.116], [2.813, 1.052, 8.676], [10.278, 5.137, 10.26], [2.073, 2.181, 9.68], [0.725, 1.816, 10.496], [3.779, 5.866, 11.09], [9.823, 4.48, 14.282], [8.029, 9.513, 7.154], [9.125, 9.436, 17.983], [9.124, 1.276, 23.064], [3.876, 9.109, 21.963], [0.378, 7.67, 23.487], [5.625, 1.274, 23.064], [0.376, 2.778, 18.124], [9.124, 6.525, 23.063], [2.078, 1.537, 17.912], [2.126, 7.993, 21.67], [7.374, 9.112, 21.966], [2.126, 6.522, 23.06], [0.809, 7.849, 16.156], [0.372, 5.23, 23.429], [0.375, 3.859, 21.961], [9.177, 5.522, 19.292], [7.37, 5.232, 23.436], [2.092, 0.151, 19.401], [3.793, 7.543, 16.464], [7.376, 2.424, 23.49], [2.619, 0.45, 14.009], [5.626, 2.745, 21.675], [8.858, 1.955, 15.04], [7.377, 7.674, 23.49], [3.875, 7.671, 23.489], [7.374, 3.862, 21.964], [4.987, 10.027, 17.608], [7.525, 8.119, 18.063], [5.575, 0.356, 19.451], [3.828, 2.782, 16.186], [2.126, 2.742, 21.669], [3.873, 2.421, 23.488], [3.632, 2.754, 18.272], [7.37, -0.017, 23.439], [9.113, 0.023, 21.479], [5.597, 7.571, 18.384], [9.171, 4.172, 17.843], [0.378, 2.421, 23.488], [2.121, 0.018, 21.478], [2.122, 5.391, 19.452], [7.251, 9.443, 19.742], [2.604, 7.827, 14.134], [7.488, 2.938, 18.155], [0.588, 6.631, 19.24], [9.144, 6.945, 17.818], [2.083, 4.089, 17.965], [0.376, 9.109, 21.962], [9.124, 7.997, 21.675], [5.621, 0.022, 21.478], [0.372, -0.02, 23.431], [3.875, 3.86, 21.962], [2.122, 5.268, 21.477], [7.368, 1.454, 19.602], [5.538, 1.994, 18.09], [5.626, 6.522, 23.063], [5.619, 5.271, 21.477], [5.626, 5.75, 19.334], [-0.064, 10.6, 16.006], [7.071, 8.049, 16.114], [3.876, -0.02, 23.434], [0.338, 4.096, 19.831], [5.626, 7.996, 21.675], [3.776, 1.361, 19.761], [9.113, 5.272, 21.478], [5.684, 0.95, 16.216], [9.087, 0.34, 19.41], [9.125, 2.747, 21.675], [2.126, 1.273, 23.061], [0.245, 8.245, 18.032], [3.875, 5.229, 23.433], [7.448, 6.619, 19.564], [3.565, 6.681, 19.083], [7.34, 4.142, 19.782], [6.061, 4.453, 15.761], [6.653, 2.83, 16.036], [6.053, 4.782, 17.565], [2.482, 3.519, 13.522], [9.14, 1.74, 17.886], [3.962, 8.334, 18.158], [2.526, 9.048, 10.42], [0.972, 9.588, 14.228], [4.818, 7.166, 14.174], [3.988, 9.322, 19.836], [6.576, 8.042, 13.385], [0.366, 1.39, 19.641], [2.625, 3.746, 15.276], [0.363, 9.382, 19.84], [3.983, 4.195, 19.77], [10.253, 2.815, 14.484], [2.242, 9.058, 18.091], [8.7, 9.799, 14.38], [9.114, 7.064, 14.351], [7.496, 0.32, 16.442], [1.002, 2.909, 15.75], [2.263, 7.056, 15.659], [7.831, 8.281, 14.539]]}, "run_times": ["melt and quench of 2 cells with the learned potential PET-MAD, 64 runs (167 atoms): 2,115 to 6,260 s each on 4 vCPUs (AMD EPYC, Intel Xeon).", "r²SCAN relaxation in VASP, 127 runs (167 atoms): 898 to 16,058 s each on 16 vCPUs (AMD EPYC, Intel Xeon).", "HSE06 single point in VASP, 4 runs (167 atoms): 1,691 to 2,529 s each on 16 vCPUs (AMD EPYC).", "r²SCAN relaxation in VASP, with no result as it passed its time limit: 24,004 s on 16 vCPUs (AMD EPYC)."]}